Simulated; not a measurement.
{"formula": "Sr4FeIrO8", "space_group": "Cmmm", "property": "orbital make-up of the electronic states", "method": {"name": "r²SCAN+U (U = 2.5 eV on Fe), with Löwdin's projections of the states", "program": "our DFT code", "known_error": "In our tests on eleven compounds of Cr to Ni, VASP's U, which acts on other orbitals than our DFT code's, gave the d states 1 to 9 points more of the valence edge, in one made the lowest empty state another band's, and moved the d states' centre up by up to 0.4 eV and the anion's p down by up to 0.6 in the five where those were compared, while another choice of orbitals often changes a share by 10 to 60% of itself."}, "notes": ["Our DFT code projects the states on free atoms' orbitals, made orthogonal by Löwdin's method, and our own script averages over energy, so counts and shares are approximate.", "A shell's centre is the mean energy of the middle 80% of its filled states, over all its element's atoms, and its marks are the means around their 10% and 90% points. Its count includes its share of the bonds, so a formally empty shell has one too.", "What a shell has below the lowest energy that is counted, as in the 2s bands of N, O and F, is left out, so its count can be short.", "Energies are from the Fermi level, and states are counted down to −12 eV. A shell may have gaps between its marks, so its centre is a mean and needn't be a level. Weight in a distant band can pull a mark far out, and the centre too.", "The U lowers the filled states of the shell that it acts on and raises the empty ones, so these figures depend on its size.", "Densities of states are of both spins, and are converged to about 5%, except beside narrow peaks and in dips. Those at the Fermi level are averaged over about 0.1 eV, so beside a steep edge they take in its tail.", "The rest of the states lies in shells that aren't named, such as most elements' outer s, or in no orbital, as between the atoms. Most metals' empty p shells aren't projected on, so their neighbours' counts and shares take in part of that weight.", "The empty d shell of Sr is projected on for the shares, and not for the counts.", "The d shell of Sr is wide enough to take in part of the neighbours' states, so its weight at the Fermi level can be too high.", "These states are calculated without spin–orbit coupling, which would split Ir 5d.", "The remaining notes are on the crystal's structure and ground state.", "r²SCAN+U can choose the wrong magnetic order, or give one to a crystal that really has none."], "caution": "The crystal's structure or ground state is in some doubt; see the notes after the results.", "structure": {"cell": {"a": 5.547, "b": 12.523, "c": 5.576}, "sites": [["Sr", "4i", 0, 0.355, 0], ["Sr", "4j", 0, 0.1431, 0.5], ["Fe", "2a", 0, 0, 0], ["Ir", "2c", 0.5, 0, 0.5], ["O", "4i", 0, 0.1613, 0], ["O", "4j", 0, 0.3407, 0.5], ["O", "8o", 0.2529, 0, 0.2529]], "relaxed_in": "r²SCAN+U (U = 2.5 eV on Fe)", "starting_structure": "a calculated one, made by putting other elements into a structure from the Materials Project or the Crystallography Open Database and relaxing it with the learned potential PET-OMat"}, "values": {"filled_shells": {"Fe 3d": {"electrons_per_atom": 5.7, "centre_eV": -6.26, "lower_mark_eV": -8.0, "upper_mark_eV": -2.5}, "Ir 5d": {"electrons_per_atom": 6.3, "centre_eV": -4.8, "lower_mark_eV": -7.3, "upper_mark_eV": -0.6}, "O 2p": {"electrons_per_atom": 5.2, "centre_eV": -3.32, "lower_mark_eV": -6.5, "upper_mark_eV": -1.5}}, "states_at_the_fermi_level_per_eV_per_atom": 0.39, "mean_states_per_eV_per_atom_in_ranges_from_the_fermi_level": {"−1.5 to 0 eV": 0.27, "−0.3 to 0 eV": 0.18, "0 to 0.3 eV": 0.4, "0 to 1.5 eV": 0.095}, "shares_at_the_fermi_level_percent": {"Ir 5d": 49, "O 2p": 42, "Sr 4d": 5, "Fe 3d": 2, "the rest": 2}, "states_at_the_fermi_level_per_eV_per_atom_of_its_element": {"Sr 4d": 0.065, "Fe 3d": 0.12, "Ir 5d": 2.67, "O 2p": 0.29}}, "ground_state": {"method": "r²SCAN+U", "program": "our DFT code", "energy_above_hull_meV_per_atom": 0, "magnetic_order": "ferromagnetic", "kind_of_order_is_decided_in_this_method": false}, "notes_on_the_results": {"notes": ["Within 1.5 eV of the Fermi level the density of states, per eV and atom and averaged over about 0.1 eV, is highest (0.53) at −1.00 eV. It stays above half of that from −1.18 to −0.63 eV. Unaveraged, it is under 0.002, as in a gap or a very light band, from about +0.63 to +1.58 eV.", "The remaining notes are on the crystal's structure and ground state.", "The magnetic order is undecided, since the lowest states are too close to rank with confidence.", "The electrons with a U may settle in several states, and this is the lowest that a search found in this cell.", "The ground state's Fermi level lies about 0.6 eV below a gap of about 1.0 eV, with 2 holes between them for every 14 atoms.", "The crystal comes out as a metal with its U, which suits insulators: a U favours moments, and an order of charges or orbitals that would open a gap can be missed.", "The ground state leaves out spin–orbit coupling, which is strong on Ir, and can change or remove the moments, and with them the order and any gap.", "A further run with spin–orbit coupling ended with markedly other moments than the ground state's, which may or may not be the coupling's doing."]}, "run_times": {"this_property": ["Our DFT code, r²SCAN+U single point with density of states, 2 runs (14 atoms, 7×7×7 k-mesh, 2,028-point k-mesh for the density of states, spin-polarised): 85 to 86 s each on 16 vCPUs (AMD EPYC).", "Of these, the runs added for the analysis of the shells (methods run: r²SCAN+U) used 23 vCPU-minutes.", "Of these, the runs added for the analysis of the Fermi level (methods run: r²SCAN+U) used 23 vCPU-minutes.", "A calculation may also rest on runs that weren't added for it."]}}